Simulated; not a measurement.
{"formula": "ZnS", "space_group": "P3m1", "property": "band gap", "method": {"name": "HSE06, without phonons or spin–orbit coupling, but for the values that name the coupling", "program": "dft", "known_error": "In our tests on 150 semiconductors to which it gave 1 to 4 eV, HSE06 missed the measured gap by 0.3 eV on average, and was up to about 1 eV too narrow in ionic ones."}, "values": {"band_gap_eV": 3.38, "gap_type": "direct", "valence_top_at": "Γ", "conduction_bottom_at": "Γ", "least_direct_gap_eV": 3.38, "band_gap_with_spin_orbit_eV": 3.36}, "measured": ["Measured on ZnS (sphalerite, F-43m): band gap 3.6 eV (at Γ).", "Measured on ZnS (phase not stated): band gap 3.6 eV (bulk).", "Measured on ZnS (sphalerite, F-43m): band gap 3.6 eV.", "Measured on ZnS (zincblende, F-43m): band gap 3.8 eV (direct)."], "structure": {"cell": {"a": 3.811, "c": 49.799}, "sites": [["Zn", "1a", 0, 0, 0], ["Zn", "1a", 0, 0, 0.1251], ["Zn", "1a", 0, 0, 0.2503], ["Zn", "1a", 0, 0, 0.4377], ["Zn", "1a", 0, 0, 0.6252], ["Zn", "1a", 0, 0, 0.8126], ["Zn", "1b", "1/3", "2/3", 0.0626], ["Zn", "1b", "1/3", "2/3", 0.3127], ["Zn", "1b", "1/3", "2/3", 0.5002], ["Zn", "1b", "1/3", "2/3", 0.6876], ["Zn", "1b", "1/3", "2/3", 0.8751], ["Zn", "1c", "2/3", "1/3", 0.1877], ["Zn", "1c", "2/3", "1/3", 0.3752], ["Zn", "1c", "2/3", "1/3", 0.5627], ["Zn", "1c", "2/3", "1/3", 0.7501], ["Zn", "1c", "2/3", "1/3", 0.9375], ["S", "1a", 0, 0, 0.0469], ["S", "1a", 0, 0, 0.172], ["S", "1a", 0, 0, 0.2971], ["S", "1a", 0, 0, 0.4846], ["S", "1a", 0, 0, 0.672], ["S", "1a", 0, 0, 0.8594], ["S", "1b", "1/3", "2/3", 0.1095], ["S", "1b", "1/3", "2/3", 0.3596], ["S", "1b", "1/3", "2/3", 0.547], ["S", "1b", "1/3", "2/3", 0.7345], ["S", "1b", "1/3", "2/3", 0.9219], ["S", "1c", "2/3", "1/3", 0.2346], ["S", "1c", "2/3", "1/3", 0.4221], ["S", "1c", "2/3", "1/3", 0.6095], ["S", "1c", "2/3", "1/3", 0.797], ["S", "1c", "2/3", "1/3", 0.9844]], "relaxed_in": "r²SCAN", "starting_structure": "a calculated one from the Materials Project"}, "ground_state": {"method": "r²SCAN", "program": "dft", "energy_above_hull_meV_per_atom": 0, "band_gap_eV": 2.71, "magnetic_order": "none"}, "notes_on_the_results": {"notes": ["The gap with spin–orbit coupling is HSE06's, less the 0.02 eV that the coupling takes from the gap in r²SCAN on this structure."]}, "run_times": {"this_property": ["HSE06 single point with band energies (32 atoms, 36 k-points, bands at 1 k-point): 77 s on 32 vCPUs (AMD EPYC).", "r²SCAN+SOC single point with band energies (32 atoms, 36 k-points, with a search for the band edges over many further k-points): 3.3 min on 16 vCPUs (AMD EPYC).", "Together these used 93 vCPU-minutes.", "Of these, the runs added for a study of the band edges with spin–orbit coupling (methods run: r²SCAN+SOC) used 52 vCPU-minutes.", "A calculation may also rest on runs that weren't added for it."]}}